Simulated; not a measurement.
{"formula": "K2ScCrSe4", "space_group": "P2/m", "property": "magnetic ground state among collinear orders", "method": {"name": "r²SCAN+rVV10", "program": "dft", "known_error": "On insulators without a U in our tests, it told rightly whether a magnet has a net moment or is an antiferromagnet in 124 of 135, missed measured ordered moments by 0.4 μB on average, and gave an order to 9 of 22 that really have none. Its competing phases and elements may have used any of our builds. Put on one zero, their energies agreed within 0.13 meV per atom in nine of ten, but about one magnetic run in fifty ended in another state."}, "notes": ["The moments are spins alone, and a site's is that within a sphere whose radius is about 0.4 of its atom's shortest bond.", "A label such as Se1 counts that element's sites, in the structure's order.", "Without a U, the gap in r²SCAN+rVV10 of a compound with moments on an open d shell can be several times too narrow."], "caution": "Some of these results are doubtful; see the notes after them.", "structure": {"cell": {"a": 6.728, "b": 3.896, "c": 7.798, "beta": 106.9}, "sites": [["K", "1a", 0, 0, 0], ["K", "1e", 0.5, 0.5, 0], ["Sc", "1f", 0, 0.5, 0.5], ["Cr", "1g", 0.5, 0, 0.5], ["Se", "2m", 0.2424, 0, 0.6943], ["Se", "2n", 0.2828, 0.5, 0.3132]], "relaxed_in": "r²SCAN+rVV10", "starting_structure": "a calculated one from the Alexandria database"}, "values": {"magnetic_order": "antiferromagnetic", "kind_of_order_is_decided_in_this_method": true, "net_moment_μB_per_formula_unit": 0.0, "site_moments_μB": {"Cr": [2.99, -2.99], "Se1": [0.03, -0.03], "Se2": [0.07, -0.07]}, "list_of_orders": [{"order": "the ground state's order (spins opposed in none of the Cr–Cr pairs at 3.90 Å, all at 6.73 Å and all at 7.80 Å)", "energy_meV_per_magnetic_atom": -4.4}, {"order": "spins opposed in none of the Cr–Cr pairs at 3.90 Å, all at 6.73 Å and none at 7.80 Å", "energy_meV_per_magnetic_atom": -3.8}, {"order": "spins opposed in none of the Cr–Cr pairs at 3.90 Å, none at 6.73 Å and all at 7.80 Å", "energy_meV_per_magnetic_atom": -0.3}, {"order": "parallel spins", "energy_meV_per_magnetic_atom": 0}, {"order": "spins opposed in all of the Cr–Cr pairs at 3.90 Å, none at 6.73 Å and none at 7.80 Å", "energy_meV_per_magnetic_atom": 23}]}, "ground_state": {"method": "r²SCAN+rVV10", "program": "dft", "energy_above_hull_meV_per_atom": 24}, "notes_on_the_results": {"notes": ["By their coarse meshes of k-points, the list's energies can be several meV off.", "Spins are parallel out to 3.90 Å, and opposed in all of the Cr–Cr pairs at 6.73 Å and in all at 7.77 Å. The spins form alternating (1 0 −1) layers, 5.8 Å apart.", "This is the lowest state found from nine collinear starts. The list's distances and energies, per Cr, are from rougher runs with fewer k-points, on the structure relaxed from parallel spins. With the full k-points, and relaxed only where that promised a gain, this state lies 4.0 meV per Cr below parallel spins. Relaxing this order promised next to no gain, so its structure is the one to which the parallel start relaxed. The list leaves out further states, from +24 up."]}}